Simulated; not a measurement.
{"formula": "AlCrV2O6", "space_group": "R3", "property": "lattice thermal conductivity", "of": {"temperature_K": 600}, "method": {"name": "the phonons' Boltzmann equation with three-phonon, four-phonon and isotope scattering but none by spins, and wave-like tunnelling between branches, on forces from r²SCAN+U", "program": "The DFT code, phono3py 4.13 and FourPhonon 1.3, with our own scripts for the force constants", "known_error": "Our test against measurement left out runs that failed such a check."}, "notes": ["The crystal is taken as perfectly ordered, and any mixing of its elements on one kind of site, as in a solid solution, would usually lower the conductivity, and greatly if their masses differ widely.", "The forces are those of the ferrimagnetic state that was calculated, at 0 K. Heat that the spins carry is left out, and so is their scattering of phonons. That scattering would lower the lattice's part, above all where the spins are disordered. In our test at 300 K, MnF₂, MnO and MnTe, and NiO and Fe₂O₃ with a U, came out at 0.7 to 1.4 times their measured conductivities, but Cr₂O₃ at 3.4 times.", "An element's sites are numbered in the order in which the structure lists them.", "Wavevectors q are in the reciprocal axes of the conventional cell.", "The remaining notes are on the crystal's structure and ground state.", "In our tests on oxides, the gap in r²SCAN with a U missed measured ones by 0.5 eV on average, and was about as often too wide as too narrow.", "r²SCAN+U can choose the wrong magnetic order, or give one to a crystal that really has none."], "caution": "Some of these results are doubtful; see the notes after them.", "structure": {"cell": {"a": 4.967, "c": 13.514}, "sites": [["Al", "3a", 0, 0, 0], ["Cr", "3a", 0, 0, 0.4971], ["V", "3a", 0, 0, 0.2954], ["V", "3a", 0, 0, 0.7969], ["O", "9b", 0.0333, 0.6871, 0.0651], ["O", "9b", 0.0413, 0.3627, 0.5688]], "relaxed_in": "r²SCAN+U (U = 1 eV on Cr and 1 eV on V)", "starting_structure": "a calculated one from the Alexandria database"}, "values": {"conductivity_W_per_m_K": null}, "ground_state": {"method": "r²SCAN+U", "program": "dft", "energy_above_hull_meV_per_atom": 27, "magnetic_order": "ferrimagnetic"}, "notes_on_the_results": {"notes": ["The conductivity isn't settled, since the fitted force constants miss the cubic forces by 30.4%, where the limit is 25%. That is a failure of the fit, which in a magnet or a metal can come of the electrons changing their state as the atoms move.", "The solution itself came to 6.04 W/(m K), as a mean over directions. That and the figures below may be far off, and count as no values. The force constants were fitted to the forces in 142 randomly displaced supercells, with Born charges found by perturbation theory with PBEsol+U, on the crystal as relaxed in that, with a U of 2.8 eV on Cr and 2.4 eV on V.", "By direction, the solution came to 6.01 W/(m K) in the plane of a and b, and 6.08 along c.", "The heat capacity is 3.93 MJ/(m³ K). In displacements as large as classical thermal motion's, the cubic forces are 21% of the harmonic ones. The strongest bonds set that figure, which says little of a loosely held atom. Over all the modes, most of which carry little heat, the phonons' widths are on average 3.0% of their frequencies. Four-phonon collisions make 5% of the scattering of those that carry the heat.", "Half of the heat is carried by phonons below 110 cm⁻¹, and nine tenths below 254, in a spectrum that reaches 710. Half is carried by free paths of over 14 nm, in modes that hold 0.85% of the heat capacity. Half is carried by phonons that are faster than 4.5 km/s, and half by those that live longer than 2.6 ps. These medians follow whichever modes still carry the heat, so more scattering can raise them.", "By frequency, in steps of 50 cm⁻¹ from zero, the shares of the heat are 9, 36, 25, 14, 6, 4, 1 and 2%, with 3% above 400. By branch, counted from the lowest at each wavevector, the first 6 carry 21, 31, 32, 4, 2 and 2%, and the other 24 together 10%.", "These are the 8 modes with the largest shares of the heat on this mesh of 1,089 wavevectors, each with its number of equivalent wavevectors, its frequency, speed and lifetime, and their joint share: branch 3 at q = (1/11, 0, 0), ×6, 63 cm⁻¹, 8.8 km/s, 12 ps, 7.0%; branch 3 at q = (0, 0, 1/3), ×2, 71 cm⁻¹, 8.5 km/s, 18 ps, 4.2%; branch 2 at q = (1/11, 0, 0), ×6, 35 cm⁻¹, 4.9 km/s, 21 ps, 3.7%; branch 3 at q = (1/11, 0, 1/3), ×6, 93 cm⁻¹, 8.3 km/s, 5.3 ps, 2.7%; branch 2 at q = (0, 1/11, 1/3), ×6, 54 cm⁻¹, 4.9 km/s, 15 ps, 2.6%; branch 3 at q = (0, 1/11, 1/3), ×6, 94 cm⁻¹, 8.3 km/s, 4.2 ps, 2.1%; branch 3 at q = (1/11, 1/11, 0), ×6, 108 cm⁻¹, 8.6 km/s, 4.4 ps, 1.9%; branch 1 at q = (1/11, 0, 0), ×6, 30 cm⁻¹, 4.3 km/s, 14 ps, 1.9%. The modes nearest Γ also stand for the longer waves that the mesh misses, so their shares, and those of the lowest frequencies, depend on the mesh.", "It would be 4% higher without four-phonon scattering, the same with one isotope of each element, and the same by relaxation times, which treat every collision as resisting the flow. Tunnelling between modes gives 13% of it, or 0.77 W/(m K), which is left out of the shares of the heat above. Our own correction for the longest sound waves, which phono3py's mesh samples poorly, gives 11% of the conductivity. In grains of 100 nm, whose walls scatter every phonon, it is 4.87 W/(m K), or 81% as much. That includes 0.77 W/(m K) of tunnelling, which was calculated again with the walls' scattering added to the modes' widths. Of the heat in those grains, tunnelling aside, half is carried below 129 cm⁻¹ and nine tenths below 282, and the lowest three branches carry 79%. Tunnelling isn't calculated again for the mean values without four-phonon scattering and with one isotope of each element, but is held at 0.77 W/(m K).", "By the fitted force constants, the lowest optical mode at Γ is 239 cm⁻¹, moving the atoms mostly along c, with 66% of its kinetic energy on V (39% on V2 and 27% on V1), 18% on Cr and 13% on Al; and the lowest mode of the waves that double the cell, at q = (0, 0, 3/2), is 153 cm⁻¹, moving the atoms mostly perpendicular to c, with 37% of its kinetic energy on V (36% on V2), 30% on O (16% on O1 and 14% on O2) and 28% on Cr. A mode can be low because its atoms are heavy, so these shares needn't show which atom is held most loosely.", "A separate calculation of its harmonic spectrum, by frozen waves, found no imaginary mode at its own wavevectors."]}, "run_times": {"this_property": ["Drawing of randomly displaced supercells: 2 s on 4 vCPUs (AMD EPYC).", "r²SCAN+U single point, 146 runs (spin-polarised): from 18 s (30 atoms, 18 k-points) to 6.2 min (50 atoms, 50 k-points) on 16 vCPUs, summing to 3.5 h.", "PBEsol+U single point, 5 runs (10 atoms, spin-polarised): from 7 s (4×4×4 k-mesh, light settings) to 21 s (432 k-points) on 4 vCPUs (AMD EPYC), summing to 52 s.", "PBEsol+U search for the lowest filling of the orbitals, 2 runs (10 atoms, 3×3×3 k-mesh, spin-polarised, light settings): 4 to 16 s each on 4 vCPUs (AMD EPYC).", "PBEsol+U relaxation (10 atoms, 98 k-points, spin-polarised, 5 steps): 14 s on 4 vCPUs (AMD EPYC).", "PBEsol+U single point with band energies (10 atoms, 432 k-points, bands at 139 k-points, spin-polarised): 12 s on 16 vCPUs (AMD EPYC).", "PBEsol+U single point with band energies, 2 runs (10 atoms, 432 k-points, spin-polarised): 16 s (bands at 7 k-points) and 21 s (bands at 22 k-points) on 4 vCPUs (AMD EPYC).", "PBEsol+U DFPT permittivity and Born charges with their ground state (10 atoms, 245 k-points, further k-points of its own for the field's response, spin-polarised): 32 s on 16 vCPUs (AMD EPYC).", "phono3py and FourPhonon, phonon Boltzmann transport with three-phonon scattering and randomly sampled four-phonon processes, after a fit of force constants to given forces (10 atoms, 1,089 three-phonon q-points): 4.6 min on 16 vCPUs (AMD EPYC).", "Together these used 58 vCPU-hours."]}}